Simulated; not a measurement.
{"title": "A matched pair for the selective deposition of Mo: MoCl₅, with PhCOOH as the inhibitor, on W(110) and on Si₃N₄", "precursor": "MoCl₅ [molybdenum pentachloride]", "inhibitor": "PhCOOH [benzoic acid]", "series": ["Selective deposition: MoCl₅ [molybdenum pentachloride], after each inhibitor, on two surfaces. The first is bare W(110), and the second is amorphous Si₃N₄ with 4.3 NH₂ and 4.3 NH per nm²"], "method": "Plane-wave PAW DFT, on periodic slabs. Learned potentials quenched any glass and proposed the poses and paths, and r²SCAN+rVV10 refined the lowest, so it gives the structures, bond lengths and charges. The other functionals' energies are single points on those structures, with hybrids only where the slab has a gap. A lower pose or path may exist, and only a few sorts of first reaction were searched. On a layer those were up to three sorts at what is left of the surface, and one attack on the inhibitor.", "known_errors": "Such calculations failed our test of whether they predict a measured selectivity. A kinetic rule, which we fixed beforehand, turned their energies into a call of growth on one surface, on the other, or with no selectivity. It was right for 22 of 50 published cases (44%), where always saying “no selectivity” is right for 25. Of the 25 selective cases it got 6 and had 3 backwards, and it called 9 of the other 25 selective. Where all the functionals agreed it was right for 19 of 38. On 24 further cases it got 11, as does that same guess. This tests the slabs, the energies and that rule together, and says nothing of any one energy's accuracy. The simpler comparisons of rates that are given here weren't tested themselves, and neither they nor the methods' agreement should be read as a forecast of whether or where a film grows. Each surface is one small, ideal patch, which is taken to stay as it is. A rate is that of the most reactive site that was found, however scarce, so a face with few such sites can seem as reactive as one with many. Steps, grain boundaries, dirt, later reactions, the precursor's decomposition in the gas and the growth of nuclei are left out, so a ratio of first steps' rates isn't a film's selectivity. This method's transition states missed our check against measurements: r²SCAN+rVV10 put 18 of 19, mostly of small molecules on silicon and metals, lower against the gas than experiments do, and was off by 0.38 eV on average (76% of their mean size, or 3.7 decades in a rate at 250 °C), and rev-vdW-DF2 by 0.30 eV (59%). A second check judged r²SCAN+rVV10's mean errors by pass marks that we fixed beforehand. Its measurements are mostly of small molecules, and its desorptions mostly of weakly bound ones, near 200 K. The 55 free-energy barriers to desorption from metals were 22% off, mostly too high, which passes, but is no better than guessing one value for all (rev-vdW-DF2 was 30% off, mostly too low, and misses). Without Au and Ag r²SCAN+rVV10's error is 32%, which would miss. The 31 on bare oxides and graphite were 18% off, which passes (rev-vdW-DF2 was 29% off, and misses). The 20 prefactors of desorption were 1.5 decades off, mostly too high, which only just passes, but is no better than guessing one value for all. The 16 free-energy barriers to a first reaction on metals were 26% off, mostly too low, which misses (rev-vdW-DF2 was 26% off, mostly too low, and misses). The 14 free-energy barriers to a layer's decomposition on metals were 51% off, mostly too high, which misses, and is no better than guessing one value for all (rev-vdW-DF2 was 50% off, and misses). The worst was four times too high, in a perfect layer that left its fragments no free site, and 3 more layers gave no value. The 10 chances that a precursor reacts at a collision were 4.2 decades off, too high in 8, which misses, and is no better than guessing one value for all (rev-vdW-DF2 was 4.0 decades off, too high in 8, and misses). About half of those references are our estimates from the dose that saturates a face, whereas the calculation is for its best site. The 12 chances that H₂ or CH₄ reacts at a collision with a metal were 1.6 decades off, too high in 12, which passes (rev-vdW-DF2 was 1.0 decades off, too high in 10, and passes). The 43 full layers' densities were 27% off, which misses. On metals the outcome was right for 42 of 43 molecules that react on heating, and 18 of 27 that leave whole, which misses. Another 5 of its slowest cases hadn't ended. No rate was checked for a precursor of Mo, Ru or Hf, on a native oxide, or for any precursor on a layer. The Si₃N₄ slab isn't in its lowest form. The values here count from the slab as it was prepared, unless they say otherwise.", "definitions": "Energies are electronic ones, in eV, with no zero-point term. A binding energy, a top and a reaction energy count from the surface and the molecule apart, and are negative where they lie lower. A reaction's top is its highest saddle, or what stands in for one, and its products may lie higher still. Its barrier is that top above the whole molecule's bound state, as it's given. No barrier was searched between that state and the gas or a path's start, so the desorption barrier is taken as the binding's size. A reaction's values are those of the site where its path was followed, and its product may lie lower at another. A table of the fastest reaction's rates takes each method's own fastest at each temperature. But on a layer each reaction's way in from the gas was followed too, and gives the top where it's the harder step. A layer's loss counts from the intact layer, with any co-reactant apart. It's that of one of the better-held molecules, so a weaker one may go sooner, and the last ones later. A method that has no value for it is given r²SCAN+rVV10's in the fates. Those and the uptakes are a freshly dosed layer's, before any co-reactant. A star marks what is bound to the surface, and ·H a molecule or ligand that has taken up a hydrogen.", "rates": {"about": "Rates are by transition-state theory, from each named method's energies on r²SCAN+rVV10's structures, with a value for each temperature. The spread is the range of the methods' logarithms. rev-vdW-DF2 and optB88-vdW are close kin, so their agreement shows little. Gases are ideal, with their translation, rigid rotation, symmetry number and spin. Calculated vibrations are r²SCAN+rVV10's harmonic ones, of the whole molecule and of the surface's light atoms that it engages. A small imaginary one counts as real, and any under 50 cm⁻¹ is raised to that. Vibrations from the clean face are r²SCAN+rVV10's harmonic ones for the same sort of state without the inhibitor, so they leave out any entropy that crowding takes. Estimated vibrations come from a rule of ours, which turns a gas's rigid motions into soft vibrations and is fitted to calculated ones, so their prefactors are only typical ones. On 919 calculated states, most of them outside that fit, it misses the free energy's thermal part by 12% on average (about 13-fold in a rate at 280 °C), and by far more with bulky ligands, so it's shifted to match a like calculated state where there is one. Every site is taken to cover 0.2 nm², to match the calculated one, to ignore its neighbours and to trap each molecule that strikes it while it's empty. Desorption follows from that by detailed balance. “At once” marks a constant over kT/h, about 10¹³ s⁻¹, where this theory fails and no spread is given. A reaction's rate is how fast an unreacted site is converted for good, if that were its only reaction. A product can fall back until its by-product leaves, or until a further step uses it up, which is assumed to take a second. Only the time that a site spends unreacted is counted, so a rate can exceed that step's. A reaction with no barrier, whose product lies below the bound molecule, is taken straight from the gas, with no wait as that molecule, so its rate is an upper limit. A layer's group that leaves as a molecule counts as lost only once it's in the gas. An H atom that splits off an arriving molecule on a metal is assumed not to return. The rate includes the wait for a molecule, so it can't exceed the collisions, and methods that all reach that limit may still differ on the barrier. Tunnelling, other conformers and a weakly bound molecule's free gliding are left out, so the spread isn't the whole error. These are single steps on an ideal face, and not rates of growth.", "celsius": [250, 400, 550], "pressures_Pa": {"inhibitor": 100}}, "surfaces": {"W(110)": {"is": "bare W(110)", "work_function_eV": {"r²SCAN+rVV10": 4.99}}, "Si₃N₄": {"is": "amorphous Si₃N₄ with 4.3 NH₂ and 4.3 NH per nm²", "note": "This is one patch of 1.2 nm² of one glass, whose sites differ from each other and from other patches'. Its top has tetrahedra that share an edge, which may be unusually reactive.", "slab's_band_edges_from_the_vacuum_eV": {"r²SCAN+rVV10": {"highest_filled": -4.53, "lowest_empty": -0.76}, "HSE06-D3(BJ)": {"highest_filled": -5.15, "lowest_empty": -0.75}}}}, "precursor_on_the_clean_surfaces": {"W(110)": {"cell": "1.13 nm², 64 atoms before the gas, 3×3 k-points and 510 eV", "doubts": ["Some of these results are doubtful; see the notes after them."], "whole_molecule": {"held_by": "4 bonds between its Mo and the face's W and 6 bonds between its Cl and the face's W", "shortest_distances_Å": {"its Mo to the face's W": 2.74, "its Cl to the face's W": 2.42}, "its_most_stretched_bond": "Mo–Cl, by 18%", "bader_charge_of_the_bound_molecule_e": -1.73, "binding_energy_eV": {"r²SCAN+rVV10": -6.79, "rev-vdW-DF2": -6.19, "optB88-vdW": -6.05, "spread": "0.74 eV (11%)"}, "vibrations": "calculated", "desorption": {"log10_prefactor_per_second_at_400_C": 18.0, "log10_rate_constant_per_second": {"r²SCAN+rVV10": [-46.1, -31.8, -22.7], "rev-vdW-DF2": [-40.3, -27.3, -19.1], "optB88-vdW": [-39.0, -26.3, -18.2], "spread": [7.1, 5.5, 4.5]}}}, "fastest_reaction_by_r²SCAN+rVV10_at_400_C": {"equation": "MoCl₅ → MoCl₄* + Cl*", "doubts": ["Some of these results are doubtful; see the notes after them."], "sort": "scission of its Mo–Cl bond", "lengths_at_its_top_Å": {"Mo–Cl, parting": 2.69}, "bader_charge_of_the_gas's_atoms_at_its_end_e": -1.92, "vibrations": "calculated", "log10_prefactor_per_second_at_400_C": 12.5, "notes_on_the_results": {"doubts": ["By r²SCAN+rVV10 at 400 °C its product mostly falls back, so its rate rests on the assumed further step, and would be higher if that is quicker, as when its parts move apart on the metal or one of them desorbs."]}}, "notes_on_the_results": {"doubts": ["The search for poses also met a reacted state (MoCl₅ → MoCl₃* + Cl* + Cl*) at about -7.4 eV in r²SCAN+rVV10, below the bound molecule and every product on the surface that is given. No path to it is given, so the molecule may be held more firmly than these values and rates suggest."]}}, "Si₃N₄": {"cell": "1.16 nm², 105 atoms before the gas, 1×1 k-points and 510 eV", "doubts": ["Some of these results are doubtful; see the notes after them."], "whole_molecule": {"held_by": "1 bond between its Mo and the face's N and 2 hydrogen bonds between its Cl and the face's H", "shortest_distances_Å": {"its Mo to the face's N": 1.88, "its Cl to the face's H": 2.08}, "its_most_stretched_bond": "Mo–Cl, by 10%", "bader_charge_of_the_bound_molecule_e": -0.68, "binding_energy_eV": {"r²SCAN+rVV10": -2.49, "rev-vdW-DF2": -2.27, "optB88-vdW": -2.47, "HSE06-D3(BJ)": -2.83, "spread": "0.56 eV (22%)"}, "vibrations": "calculated", "desorption": {"log10_prefactor_per_second_at_400_C": 18.3, "log10_rate_constant_per_second": {"r²SCAN+rVV10": [-4.3, 0.8, 3.9], "rev-vdW-DF2": [-2.2, 2.4, 5.2], "optB88-vdW": [-4.1, 0.9, 4.1], "HSE06-D3(BJ)": [-7.5, -1.8]}}}, "fastest_reaction_by_r²SCAN+rVV10_at_400_C": {"equation": "N–H* + MoCl₅ → N–MoCl₄* + HCl", "sort": "exchange of its Cl with the face's N–H", "lengths_at_its_top_Å": {"N–H, parting": 3.25, "Mo–Cl, parting": 3.53, "Mo–N, forming": 1.92}, "vibrations": "calculated", "log10_prefactor_per_second_at_400_C": 12.4, "notes_on_the_results": {"doubts": ["At its path's end the HCl has given its proton to another atom, so its desorption energy includes its forming again."]}}, "other_reactions": [{"equation": "MoCl₅ → MoCl₅*, with new covalent bonds", "notes_on_the_results": {"doubts": ["At 400 °C its product mostly falls back."]}}], "notes_on_the_results": {"doubts": ["One of the face's protons moved to, or well towards, another atom under the bound molecule. The binding includes that, and no barrier to it was searched for."]}}}, "inhibitor_on_the_clean_surfaces": {"W(110)": {"cell": "1.13 nm², 64 atoms before the gas, 3×3 k-points and 540 eV", "whole_molecule": {"held_by": "2 bonds between its O and the face's W and 12 bonds between its C and the face's W", "shortest_distances_Å": {"its O to the face's W": 2.05, "its C to the face's W": 2.19}, "its_most_stretched_bond": "O–C, by 10%", "bader_charge_of_the_bound_molecule_e": -1.86, "binding_energy_eV": {"r²SCAN+rVV10": -4.4, "rev-vdW-DF2": -3.76, "optB88-vdW": -3.42, "spread": "0.98 eV (22%)"}, "vibrations": "calculated", "desorption": {"log10_prefactor_per_second_at_400_C": 19.9, "log10_rate_constant_per_second": {"r²SCAN+rVV10": [-22.8, -13.3, -7.3], "rev-vdW-DF2": [-16.7, -8.5, -3.3], "optB88-vdW": [-13.3, -5.9, -1.2], "spread": [9.5, 7.4, 6.1]}}}, "fastest_reaction_by_r²SCAN+rVV10_at_400_C": {"equation": "PhCOOH → C₇H₅O₂* + H*, by O–H scission", "doubts": ["Some of these results are doubtful; see the notes after them."], "sort": "scission of its O–H bond", "lengths_at_its_top_Å": {"O–H, parting": 1.25}, "bader_charge_of_the_gas's_atoms_at_its_end_e": -2.74, "barrier_eV": {"r²SCAN+rVV10": 0.43, "rev-vdW-DF2": 0.38}, "top_eV": {"r²SCAN+rVV10": -3.97, "rev-vdW-DF2": -3.38, "optB88-vdW": -3.0, "spread": "0.97 eV (24%)"}, "vibrations": "calculated", "log10_prefactor_per_second_at_400_C": 13.1, "notes_on_the_results": {"doubts": ["Its reaction energy is that of a lower form of the product, to which no way was calculated."]}}, "log10_rate_of_the_fastest_reaction_per_site_per_second": {"r²SCAN+rVV10": [5.3, 5.3, 5.2], "rev-vdW-DF2": [5.3, 5.3, 5.2], "optB88-vdW": [5.3, 5.3, 5.2], "spread": [0.0, 0.0, 0.0]}, "other_reactions": [{"equation": "PhCOOH → C₇H₅O₂* + H*, by C–H scission"}]}, "Si₃N₄": {"cell": "1.16 nm², 105 atoms before the gas, 1×1 k-points and 540 eV", "whole_molecule": {"held_by": "1 hydrogen bond between its H and the face's N and 2 hydrogen bonds between its O and the face's H", "shortest_distances_Å": {"its H to the face's N": 1.52, "its O to the face's H": 1.91}, "its_most_stretched_bond": "O–H, by 11%", "bader_charge_of_the_bound_molecule_e": -0.1, "binding_energy_eV": {"r²SCAN+rVV10": -1.18, "rev-vdW-DF2": -1.09, "optB88-vdW": -1.27, "HSE06-D3(BJ)": -1.24, "ωB97M-V": -1.13, "spread": "0.18 eV (15%)"}, "vibrations": "calculated", "desorption": {"log10_prefactor_per_second_at_400_C": 18.1, "log10_rate_constant_per_second": {"r²SCAN+rVV10": [7.4, 9.8, 11.3], "rev-vdW-DF2": [8.2, 10.5, 11.8], "optB88-vdW": [6.5, 9.1, 10.7], "HSE06-D3(BJ)": [6.8, 9.4, 10.9], "ωB97M-V": [7.8, 10.1, 11.6], "spread": [1.7, 1.1]}}}, "fastest_reaction_by_r²SCAN+rVV10_at_400_C": {"equation": "NH₂* + PhCOOH → C₇H₅O₂* + NH₃", "sort": "condensation of its O–H with the face's N–H group", "lengths_at_its_top_Å": {"O–H, parting": 2.55, "H–N, forming": 1.01, "Si–O, forming": 1.71}, "barrier_eV": {"r²SCAN+rVV10": 0.9, "rev-vdW-DF2": 0.88, "optB88-vdW": 0.86, "HSE06-D3(BJ)": 0.94, "ωB97M-V": 0.82, "spread": "0.12 eV (13%)"}, "top_eV": {"r²SCAN+rVV10": -0.27, "rev-vdW-DF2": -0.21, "optB88-vdW": -0.41, "HSE06-D3(BJ)": -0.29, "ωB97M-V": -0.31, "spread": "0.20 eV (74%)"}, "desorption_barrier_of_the_by_product_eV": {"r²SCAN+rVV10": 0.59, "rev-vdW-DF2": 0.54, "optB88-vdW": 0.57, "HSE06-D3(BJ)": 0.58, "ωB97M-V": 0.54, "spread": "0.05 eV (8%)"}, "vibrations": "calculated", "log10_prefactor_per_second_at_400_C": 12.8}, "log10_rate_of_the_fastest_reaction_per_site_per_second": {"r²SCAN+rVV10": [1.0, 0.8], "rev-vdW-DF2": [0.9, 0.6, 0.5], "optB88-vdW": [2.7, 2.1, 1.7], "HSE06-D3(BJ)": [1.2, 1.0], "ωB97M-V": [1.8, 1.1]}, "other_reactions": [{"equation": "PhCOOH → C₇H₅O₂* + H*", "notes_on_the_results": {"doubts": ["No barrier was found.", "At 400 °C its product mostly falls back."]}}, {"equation": "PhCOOH → C₇H₅O₂* + H*, by O–H scission, opening one of the face's Si–N bonds", "doubts": ["Some of these results are doubtful; see the notes after them."], "r²SCAN+rVV10": {"top_eV": -0.72}, "notes_on_the_results": {"doubts": ["At 400 °C its product mostly falls back.", "One of its bonds parts where no saddle was located, so its saddle is that of another stage."]}}]}}, "inhibitor_layers": {"W(110)": {"form": "a layer of C₇H₅O₂ from PhCOOH, held by O–W and C–W bonds (PhCOOH → C₇H₅O₂* + ½ H₂)", "molecules_in_the_cell": 3, "molecules_per_nm2": 2.0, "height_Å": 2.9, "bonds_to_the_face": {"O–W": {"for_each_molecule": 2.0, "mean_Å": 2.04}, "C–W": {"for_each_molecule": 11.7, "mean_Å": 2.44}}, "share_of_the_face_hidden_from_above": 0.88, "widest_opening_with_one_missing_Å": 6.6, "energy_of_adding_the_first_eV": {"r²SCAN+rVV10": -4.4, "rev-vdW-DF2": -3.9, "optB88-vdW": -3.66, "spread": "0.74 eV (17%)"}}, "Si₃N₄": {"form": "a layer of C₇H₅O₂ from PhCOOH, held by O–Si bonds, in place of some of the face's NH₂ (PhCOOH + NH₂* → C₇H₅O₂* + NH₃)", "molecules_in_the_cell": 5, "molecules_per_nm2": 4.3, "height_Å": 5.5, "bonds_to_the_face": {"O–Si": {"for_each_molecule": 1.0, "mean_Å": 1.67}}, "hydrogen_bonds": {"the face's N–H to its O": {"for_each_molecule": 0.4, "mean_Å": 2.0}}, "share_of_the_face_hidden_from_above": 0.97, "widest_opening_from_above_Å": 0.7, "widest_opening_with_one_missing_Å": 2.5, "face's_protons_left_in_the_cell": {"N–H": 5}, "energy_of_adding_the_first_eV": {"r²SCAN+rVV10": -0.93, "rev-vdW-DF2": -0.85, "optB88-vdW": -1.02, "HSE06-D3(BJ)": -0.96, "ωB97M-V": -1.01, "spread": "0.17 eV (18%)"}, "loss_by_heat": {"equation": "C₇H₅O₂* + H* → PhCOOH", "doubts": ["Some of these results are doubtful; see the notes after them."], "top_eV": {"r²SCAN+rVV10": 2.51, "rev-vdW-DF2": 2.26, "optB88-vdW": 2.32, "HSE06-D3(BJ)": 2.5, "ωB97M-V": 2.63, "spread": "0.37 eV (15%)"}, "reaction_energy_with_the_by_product_in_the_gas_eV": {"r²SCAN+rVV10": 3.58, "rev-vdW-DF2": 3.15, "optB88-vdW": 3.58, "HSE06-D3(BJ)": 3.49, "ωB97M-V": 3.85, "spread": "0.70 eV (20%)"}, "vibrations": "calculated", "log10_rate_per_molecule_per_second": {"r²SCAN+rVV10": [-14.4, -7.0, -2.4], "rev-vdW-DF2": [-10.3, -3.9, -0.2], "optB88-vdW": [-14.5, -7.0, -2.4], "HSE06-D3(BJ)": [-13.6, -6.4, -2.0], "ωB97M-V": [-17.1, -9.0, -4.0], "spread": [6.8, 5.1, 3.8]}, "notes_on_the_results": {"doubts": ["Its saddle is very loose, or another motion's.", "The layer is crowded, in that its weakest molecule gains 0.3 eV less than a lone one in r²SCAN+rVV10. Any one molecule's loss can relieve that, so a fast loss may only thin the layer."]}}}}, "precursor_on_a_full_layer": {"W(110)": {"cell": "1.48 nm², with 126 atoms in the slab and its layer, 2×2 k-points and a cutoff of 540 eV", "doubts": ["Some of these results are doubtful; see the notes after them."], "whole_molecule": {"held_by": "bonding of its Cl to the face's W", "shortest_distances_Å": {"its Cl to the face's W": 2.49}, "height_of_its_Mo_above_the_undisturbed_layer's_highest_heavy_atom_Å": 2.9, "bader_charge_of_the_bound_molecule_e": -0.73, "binding_energy_eV": {"r²SCAN+rVV10": -1.92, "rev-vdW-DF2": -1.42, "optB88-vdW": -1.63, "spread": "0.50 eV (26%)"}, "vibrations": "estimated", "desorption": {"log10_prefactor_per_second_at_400_C": 17.7, "log10_rate_constant_per_second": {"r²SCAN+rVV10": [0.5, 4.4, 6.8], "rev-vdW-DF2": [5.3, 8.1, 9.8], "optB88-vdW": [3.3, 6.6, 8.6], "spread": [4.8, 3.7, 3.0]}}}, "fastest_reaction_by_r²SCAN+rVV10_at_400_C": {"equation": "MoCl₅ → MoCl₄* + Cl*", "doubts": ["Some of these results are doubtful; see the notes after them."], "sort": "scission of its Mo–Cl bond", "reaction_energy_eV": {"r²SCAN+rVV10": -1.83, "rev-vdW-DF2": -1.38, "optB88-vdW": -1.64, "spread": "0.45 eV (25%)"}, "vibrations": "from the clean face and estimated", "notes_on_the_results": {"doubts": ["No barrier was found on the path to its product. By r²SCAN+rVV10 at 400 °C its product mostly falls back, so its rate rests on the assumed further step, and would be higher if that is quicker.", "That nothing hinders its way from the gas is the learned potential's finding alone.", "Its product is a lower form that another search met, perhaps at another place, and no path to that form was searched.", "The search moved inhibitors by up to 4.3 Å across the face, and the energies include that. No barrier to those moves was calculated, so the layer may block more than this shows."]}}, "log10_rate_of_the_fastest_reaction_per_site_per_second": {"r²SCAN+rVV10": [-0.8, -1.1, -3.3], "rev-vdW-DF2": [-4.3, -6.0], "optB88-vdW": [0.1, -2.4, -4.4]}, "notes_on_the_results": {"doubts": ["The search moved inhibitors by up to 4.7 Å across the face, and the energies include that. No barrier to those moves was calculated, so the layer may block more than this shows."]}}, "Si₃N₄": {"cell": "1.16 nm², with 160 atoms in the slab and its layer, 1×1 k-points and a cutoff of 540 eV", "not_searched": ["The clean face's reaction MoCl₅ → MoCl₅*, with new covalent bonds wasn't searched here."], "whole_molecule": {"held_by": "no bond or hydrogen bond, going by distances", "shortest_distances_Å": {"its Cl to an inhibitor's H": 2.84}, "height_of_its_Mo_above_the_undisturbed_layer's_highest_heavy_atom_Å": 2.0, "bader_charge_of_the_bound_molecule_e": -0.27, "binding_energy_eV": {"r²SCAN+rVV10": -0.66, "rev-vdW-DF2": -0.59, "optB88-vdW": -0.83, "HSE06-D3(BJ)": -0.56, "spread": "0.27 eV (41%)"}, "vibrations": "estimated", "desorption": {"log10_prefactor_per_second_at_400_C": 16.5, "log10_rate_constant_per_second": {"r²SCAN+rVV10": [11.5, 12.7, "at once"], "rev-vdW-DF2": [12.2, "at once", "at once"], "optB88-vdW": [11.5, 12.4], "HSE06-D3(BJ)": [12.5, "at once", "at once"]}}}, "fastest_reaction_by_r²SCAN+rVV10_at_400_C": {"equation": "N–H* + MoCl₅ → N–MoCl₄* + HCl", "doubts": ["Its way in between the inhibitors wasn't followed all the way from the gas, and may have a higher point.", "Some of these results are doubtful; see the notes after them."], "sort": "exchange of its Cl with the face's N–H", "lengths_at_its_top_Å": {"N–H, parting": 3.12, "Mo–Cl, parting": 2.54, "Mo–N, forming": 1.93}, "barrier_eV": {"r²SCAN+rVV10": 2.42, "rev-vdW-DF2": 2.63, "optB88-vdW": 2.62, "HSE06-D3(BJ)": 2.13, "spread": "0.50 eV (21%)"}, "top_eV": {"r²SCAN+rVV10": 1.76, "rev-vdW-DF2": 2.03, "optB88-vdW": 1.79, "HSE06-D3(BJ)": 1.57, "spread": "0.46 eV (26%)"}, "reaction_energy_with_the_by_product_in_the_gas_eV": {"r²SCAN+rVV10": 1.82, "rev-vdW-DF2": 2.01, "optB88-vdW": 1.79, "HSE06-D3(BJ)": 1.58, "spread": "0.43 eV (24%)"}, "desorption_barrier_of_the_by_product_eV": {"r²SCAN+rVV10": 0.31, "rev-vdW-DF2": 0.24, "optB88-vdW": 0.29, "HSE06-D3(BJ)": 0.22, "spread": "0.09 eV (29%)"}, "vibrations": "from the clean face and estimated", "log10_prefactor_per_second_at_400_C": 10.7, "notes_on_the_results": {"doubts": ["Its saddle wasn't followed down to the reactants and the products.", "At its path's end the by-product is still bonded to a five-fold atom, so that is only an intermediate, and a higher saddle may follow."]}}, "log10_rate_of_the_fastest_reaction_per_site_per_second": {"r²SCAN+rVV10": [-19.6, -15.7, -13.2], "rev-vdW-DF2": [-22.3, -17.8, -14.9], "optB88-vdW": [-20.0, -16.0, -13.4], "HSE06-D3(BJ)": [-17.9, -14.3, -12.1], "spread": [4.4, 3.5, 2.8]}}}, "precursor_on_a_layer_with_one_molecule_missing": {"W(110)": {"cell": "1.48 nm², with 112 atoms in the slab and its layer, 2×2 k-points and a cutoff of 540 eV", "not_searched": ["No further reaction was searched, since in the learned potential the precursor reacts freely with the face itself."], "whole_molecule": {"held_by": "bonding of its Mo to the face's W and bonding of its Cl to the face's W", "shortest_distances_Å": {"its Cl to the face's W": 2.46, "its Mo to the face's W": 2.52}, "height_of_its_Mo_above_the_undisturbed_layer's_highest_heavy_atom_Å": 0.1, "bader_charge_of_the_bound_molecule_e": -1.67, "binding_energy_eV": {"r²SCAN+rVV10": -6.87, "rev-vdW-DF2": -6.26, "optB88-vdW": -6.23, "spread": "0.64 eV (9%)"}, "vibrations": "estimated", "desorption": {"log10_prefactor_per_second_at_400_C": 18.7, "log10_rate_constant_per_second": {"r²SCAN+rVV10": [-46.8, -32.2, -22.9], "rev-vdW-DF2": [-40.9, -27.6, -19.2], "optB88-vdW": [-40.6, -27.4, -19.0], "spread": [6.2, 4.8, 3.9]}}}, "fastest_reaction_by_r²SCAN+rVV10_at_400_C": {"equation": "MoCl₅ → its products* (Mo–Cl parted)", "doubts": ["Some of these results are doubtful; see the notes after them."], "sort": "the reaction of a pose as DFT relaxed it", "reaction_energy_eV": {"r²SCAN+rVV10": -7.04, "rev-vdW-DF2": -6.41, "optB88-vdW": -6.34, "spread": "0.70 eV (10%)"}, "vibrations": "estimated", "notes_on_the_results": {"doubts": ["No barrier was found on the path to its product, so its rate is an upper limit.", "That nothing hinders its way from the gas is the learned potential's finding alone."]}}, "log10_rate_of_the_fastest_reaction_per_site_per_second": {"r²SCAN+rVV10": [4.1, 4.1, 4.0], "rev-vdW-DF2": [4.1, 4.1, 4.0], "optB88-vdW": [4.1, 4.1, 4.0], "spread": [0.0, 0.0, 0.0]}}, "Si₃N₄": {"cell": "1.16 nm², with 149 atoms in the slab and its layer, 1×1 k-points and a cutoff of 540 eV", "doubts": ["Some of these results are doubtful; see the notes after them."], "not_searched": ["The clean face's reaction MoCl₅ → MoCl₅*, with new covalent bonds wasn't searched here."], "whole_molecule": {"held_by": "no bond or hydrogen bond, going by distances", "shortest_distances_Å": {"its Cl to an inhibitor's H": 2.75}, "bader_charge_of_the_bound_molecule_e": -0.23, "binding_energy_eV": {"r²SCAN+rVV10": -0.68, "rev-vdW-DF2": -0.62, "optB88-vdW": -0.85, "HSE06-D3(BJ)": -0.66, "spread": "0.23 eV (34%)"}, "vibrations": "estimated", "desorption": {"log10_prefactor_per_second_at_400_C": 16.5, "log10_rate_constant_per_second": {"r²SCAN+rVV10": [11.3, 12.5, "at once"], "rev-vdW-DF2": [12.0, 13.0, "at once"], "optB88-vdW": [9.7, 11.3, 12.2], "HSE06-D3(BJ)": [11.5, 12.7, "at once"], "spread": [2.3, 1.7, null]}}}, "fastest_reaction_by_r²SCAN+rVV10_at_400_C": {"equation": "N–H* + MoCl₅ → N–MoCl₄* + HCl", "sort": "exchange of its Cl with the face's N–H", "lengths_at_its_top_Å": {"Mo–Cl, parting": 2.68, "Mo–N, forming": 1.97}, "barrier_eV": {"r²SCAN+rVV10": 2.0, "rev-vdW-DF2": 2.08, "optB88-vdW": 2.06, "HSE06-D3(BJ)": 1.86, "spread": "0.22 eV (11%)"}, "top_eV": {"r²SCAN+rVV10": 1.32, "rev-vdW-DF2": 1.46, "optB88-vdW": 1.21, "HSE06-D3(BJ)": 1.2, "spread": "0.26 eV (20%)"}, "reaction_energy_with_the_by_product_in_the_gas_eV": {"r²SCAN+rVV10": 0.07, "rev-vdW-DF2": 0.18, "optB88-vdW": -0.08, "HSE06-D3(BJ)": -0.22, "spread": "0.40 eV"}, "desorption_barrier_of_the_by_product_eV": "The products lie under 0.1 eV higher apart than where the path ended, which may be a strained state.", "vibrations": "from the clean face and estimated", "log10_prefactor_per_second_at_400_C": 10.7}, "log10_rate_of_the_fastest_reaction_per_site_per_second": {"r²SCAN+rVV10": [-15.4, -12.4, -10.5], "rev-vdW-DF2": [-16.8, -13.5, -11.4], "optB88-vdW": [-14.3, -11.6, -9.8], "HSE06-D3(BJ)": [-14.2, -11.5, -9.8], "spread": [2.6, 2.0]}, "other_reactions": [{"equation": "[C₇H₅O₂]* + MoCl₅ → Cl* + [C₇H₅O₂]MoCl₄, where the inhibitor's group is in square brackets", "r²SCAN+rVV10": {"reaction_energy_with_the_by_product_in_the_gas_eV": 0.17}}], "notes_on_the_results": {"doubts": ["D3's coefficients for Mo switch near these structures, by a step of about 0.13 eV for each such atom, so HSE06-D3(BJ)'s values are less sure."]}}}, "comparison": {"about": "These are calculated steps on ideal slabs, and no forecast of whether or where a film grows, even where the methods agree. A rule that we built on such steps called 22 of 50 published cases of selective deposition rightly (44%), where always saying “no selectivity” gets 25. What follows comes from the same states as the rates above. The precursor's uptake is how often an empty site gains it for at least a second. Where the bound molecule stays that long, every collision is assumed to count, less any that a calculated saddle before that state turns back. Otherwise it's the collisions times the chance of its likeliest reaction that leaves its central atom there. It has a range where a product can fall back or carry that atom off, or where the whole molecule, if it ignored its neighbours, would fill most sites but leaves within a second, as the further step that uses that state up takes a second or no time. Where r²SCAN+rVV10 has a by-product leave within that second, its calculated exit is the further step, and gives no range. By our own criterion the inhibitor stays where a lone molecule takes the layer's form within 100 s at 100 Pa, and then can't return to the gas within a second. A form that loses an H to a metal, or an acidic one to a bare metallic nitride's N or a metal's adsorbed O (whose hop to the metal is assumed), stays instead unless it's over 0.2 eV uphill in free energy, with that H adsorbed or gone as H₂ at 0.1 Pa, and always where we lack the H's energy. The layer is then taken to be complete, unless heat removes one of its molecules, or takes one over the top of a scission on a metal (other than a β hydrogen's), within a second, which may only thin it, and the precursor then has no rate. Nor has it where a form that wouldn't last crosses such a top, or loses one of two fragments other than H, sooner than it returns to the gas. Otherwise, where no form stays the surface is taken to be clean, though a few molecules may still break there, and where only another form does, whose layer wasn't calculated, the precursor has no rate. A layer is full by our own cut-off on what a further molecule gains, and a missing molecule's site is as it was before the inhibitor came. Further bonds, cross-links and reactions of a molecule's leftover ligands are left out, and only a few sorts of loss were searched. A form that has given off a by-product is assumed not to return, though on a hydroxylated oxide it might, by taking a neighbouring OH's proton.", "the_inhibitor's_fate": {"W(110)": {"note": "These leave out its decomposition, which has no calculated rate.", "r²SCAN+rVV10": ["stays unless it decomposes", "stays unless it decomposes", "stays unless it decomposes"], "rev-vdW-DF2": ["stays unless it decomposes", "stays unless it decomposes", "stays unless it decomposes"], "optB88-vdW": ["stays unless it decomposes", "stays unless it decomposes", "stays unless it decomposes"]}, "Si₃N₄": {"r²SCAN+rVV10": ["stays", "stays", "stays"], "rev-vdW-DF2": ["stays", "stays", "stays"], "optB88-vdW": ["stays", "stays", "stays"], "HSE06-D3(BJ)": ["stays", "stays", "stays"], "ωB97M-V": ["stays", "stays", "stays"]}}, "log10_of_the_precursor's_uptake_on_W(110)_over_that_on_Si₃N₄": {"without the inhibitor": {"r²SCAN+rVV10": [0.0, 0.1, 0.5], "rev-vdW-DF2": [0.0, 0.5, "0.4 to 1.4"], "optB88-vdW": [0.0, 0.0]}}, "at_400_C": {"the inhibitor": "By r²SCAN+rVV10, on W(110) the inhibitor stays unless it decomposes, and on Si₃N₄ it stays. On W(110) one more molecule would still lower the free energy, by about 0.3 eV, so a real layer may be denser, and may block better. On W(110) no rate is given for the layer's loss by heat or H₂. On Si₃N₄ no rate is given for the layer's loss by H₂.", "without the inhibitor": "By r²SCAN+rVV10, on W(110) the precursor binds by 6.8 eV and stays, and is assumed to be taken up at every collision, which is an upper limit, as any barrier on its way in is left out. On Si₃N₄ the precursor is taken up by reacting (N–H* + MoCl₅ → N–MoCl₄* + HCl), at about 10^4 s⁻¹. On Si₃N₄ that uptake is an empty site's, but most sites hold the whole molecule, and so react at about 10^2 s⁻¹. Its calculated uptake is within tenfold on the two by all 3 methods. It's over 1 s⁻¹ on both by all 3 methods."}}, "run_times": {"about": "Measured hours of all the calculations that this pair draws on, most of which other records share. A card is a GPU.", "programs": ["dft", "dft", "PET-MAD-S 1.6.0", "simple-dftd3 1.7"], "r²SCAN+rVV10": {"core_hours": 1560.02}, "rev-vdW-DF2": {"core_hours": 136.83}, "optB88-vdW": {"core_hours": 127.9}, "HSE06-D3(BJ)": {"core_hours": 89.33, "card_hours": 0.07}, "ωB97M-V": {"core_hours": 108.23, "card_hours": 0.01}, "searches, and other runs": {"core_hours": 426.68, "card_hours": 0.26}}}